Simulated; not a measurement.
{"formula": "MnAuSn", "space_group": "F-43m", "property": "orbital make-up of the electronic states", "method": {"name": "r²SCAN, with Löwdin's projections of the states", "program": "our DFT code", "known_error": "In our tests on 61 crystals, our DFT code and VASP agreed within 0.05 eV on a centre and 1 point on a share nine times in ten, but another choice of orbitals often changes a share by 10 to 60% of itself, and typically moves a centre by 0.1 eV, or by 0.3 for an early metal's d and 0.7 for a metal's p."}, "notes": ["Our DFT code projects the states on free atoms' orbitals, made orthogonal by Löwdin's method, and our own script averages over energy, so counts and shares are approximate.", "A shell's centre is the mean energy of the middle 80% of its filled states, over all its element's atoms, and its marks are the means around their 10% and 90% points. Its count includes its share of the bonds, so a formally empty shell has one too.", "Energies are from the Fermi level, and states are counted down to −12 eV, or −17 for Sn 5s and Sn 5p. A shell may have gaps between its marks, so its centre is a mean and needn't be a level. Weight in a distant band can pull a mark far out, and the centre too.", "Densities of states are of both spins, and are converged to about 5%, except beside narrow peaks and in dips. Those at the Fermi level are averaged over about 0.1 eV, so beside a steep edge they take in its tail.", "The rest of the states lies in shells that aren't named, such as most elements' outer s, or in no orbital, as between the atoms. Most metals' empty p shells aren't projected on, so their neighbours' counts and shares take in part of that weight.", "These states are calculated without spin–orbit coupling, which would split Au 5d and Sn 5p.", "The remaining notes are on the crystal's structure and ground state.", "r²SCAN can give a metal moments that are too large, or that the real one lacks, and can choose the wrong order.", "r²SCAN's large moments on Mn made several metals' volumes over 5% too large in our tests."], "structure": {"cell": {"a": 6.344}, "sites": [["Mn", "4a", 0, 0, 0], ["Au", "4c", 0.25, 0.25, 0.25], ["Sn", "4b", 0.5, 0.5, 0.5]], "relaxed_in": "r²SCAN", "starting_structure": "a calculated one from the Materials Project"}, "values": {"filled_shells": {"Mn 3d": {"electrons_per_atom": 5.4, "centre_eV": -3.36, "lower_mark_eV": -5.1, "upper_mark_eV": -1.8}, "Au 5d": {"electrons_per_atom": 9.6, "centre_eV": -5.56, "lower_mark_eV": -6.4, "upper_mark_eV": -4.1}, "Sn 5s": {"electrons_per_atom": 1.6, "centre_eV": -7.53, "lower_mark_eV": -9.6, "upper_mark_eV": -2.3}, "Sn 5p": {"electrons_per_atom": 3.2, "centre_eV": -3.1, "lower_mark_eV": -6.3, "upper_mark_eV": -0.6}}, "states_at_the_fermi_level_per_eV_per_atom": 0.28, "mean_states_per_eV_per_atom_in_ranges_from_the_fermi_level": {"−1.5 to 0 eV": 0.45, "−0.3 to 0 eV": 0.31, "0 to 0.3 eV": 0.25, "0 to 1.5 eV": 0.25}, "shares_at_the_fermi_level_percent": {"Sn 5p": 44, "Mn 3d": 25, "Au 5d": 6, "Sn 5s": 5, "the rest": 19}, "states_at_the_fermi_level_per_eV_per_atom_of_its_element": {"Mn 3d": 0.2, "Au 5d": 0.052, "Sn 5s": 0.042, "Sn 5p": 0.37}}, "ground_state": {"method": "r²SCAN", "program": "our DFT code", "energy_above_hull_meV_per_atom": 0, "magnetic_order": "ferromagnetic"}, "notes_on_the_results": {"notes": ["Within 1.5 eV of the Fermi level the density of states, per eV and atom and averaged over about 0.1 eV, is highest (0.61) at the upper end of that range. Within 1.5 eV of the Fermi level it is lowest (0.15) at +0.70 eV."]}, "run_times": {"this_property": ["Our DFT code, r²SCAN single point with density of states (3 atoms, 10×10×10 k-mesh, 18×18×18 k-mesh for the density of states, spin-polarised): 65 s on 4 vCPUs (Intel Xeon)."]}}